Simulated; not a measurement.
{"formula": "FeP4", "space_group": "P2_1/c", "property": "point defect", "of": {"defect": "Ge on P's site", "site": ["P", "4e", 0.0725, 0.7249, 0.8644]}, "method": {"name": "DD-RSH-CAM supercell at one k-point, with the atoms held where r²SCAN left them after a search in PBEsol, and corrected for its size", "program": "VASP 6.6.1, with our DFT code for the band gap and the permittivities, our DFT code for the step to the valence-band top, and pydefect 0.10.1 for the correction", "known_error": "Four deep acceptors' levels were 0.4 to 1.2 eV deeper than measured. Any check of this hybrid's levels against measurement, here or in the notes, used r²SCAN's step from the supercell's highest filled level to the valence-band top. None was repeated with the hybrid's own step, which is used here. That step is calculated in our DFT code, and is taken to be the same in VASP."}, "notes": ["Only the nearest neighbours are listed, so longer bonds may be left out.", "The remaining notes are on the crystal's structure and ground state.", "A real form can lie above another if it is made at high pressure or temperature. DFT can also misrank two forms, as r²SCAN puts rutile above anatase, and hcp Co above bcc.", "r²SCAN puts the magnetic metals Cr, Fe and Co too low in energy beside many of their compounds, so one that has been made can seem unstable, most of all where that element is among its competing phases.", "The gap in r²SCAN is typically 20 to 30% too narrow, by our tests."], "caution": "Some of these results are doubtful; see the notes after them.", "values": {"host_band_gap_eV": 1.82, "stable_charges": [0, -1], "transition_levels": [{"charges": "0/-1", "above_valence_band_eV": 1.1, "below_conduction_band_eV": 0.72}]}, "structure": {"cell": {"a": 4.615, "b": 13.641, "c": 6.997, "beta": 101.57}, "sites": [["Fe", "2a", 0, 0, 0], ["Fe", "4e", 0.1426, 0.1695, 0.3812], ["P", "4e", 0.0725, 0.7249, 0.8644], ["P", "4e", 0.1961, 0.5535, 0.2506], ["P", "4e", 0.2636, 0.6129, 0.6953], ["P", "4e", 0.3455, 0.1072, 0.1465], ["P", "4e", 0.3686, 0.056, 0.5706], ["P", "4e", 0.4927, 0.2195, 0.9686]], "relaxed_in": "r²SCAN", "starting_structure": "a calculated one from the Materials Project"}, "ground_state": {"method": "r²SCAN", "program": "our DFT code", "energy_above_hull_meV_per_atom": 6, "magnetic_order": "none"}, "notes_on_the_results": {"notes": ["Charges from +1 to −1 were calculated, in a supercell of 120 atoms whose images lie 10.4 Å apart. There, at one mean-value k-point, away from Γ, VASP relaxed eleven defect structures with PBEsol, and then, with r²SCAN, the best at each charge that the defect held. A relaxation stops, often at its first step in the second functional, once it is predicted to gain under 4 meV more in the first or 8 meV in the second, and that gain is counted. One that runs out of steps may have up to 50 meV left. The size correction (after Kumagai and Oba) uses a static permittivity of 19 to 21 by axis. Of three sites it is on the one that is lowest at a charge of −1, by 0.06 and 0.50 eV in PBEsol. Its other charges were started only there, and on another site its levels may differ. Of the six sites that P has, only three were calculated.", "VASP then ran DD-RSH-CAM on three of the defect's structures and on the perfect cell, with the atoms held. Those are the states that were stable in r²SCAN or might become so, and the hybrid hasn't tested any other charge. The valence-band top is the perfect cell's highest level, moved by DD-RSH-CAM's own step from its k-point to the true top, and the gap of 1.8 eV is DD-RSH-CAM's by our DFT code. The step from the perfect cell's highest filled level to the valence-band top is 0.25 eV, by two DD-RSH-CAM runs in our DFT code on r²SCAN's structures: the perfect supercell at its one k-point, and the crystal's own cell on a k-mesh. Having only one k-point shifts that level, usually downwards through the exact exchange, and counting the step from it cancels that error. DD-RSH-CAM's share of exact exchange falls from 100% at short range to 6% at long range, which is the inverse of the crystal's electronic permittivity, and is half way between at 0.3 Å. Where a band edge is made of d levels whose shell isn't full, DD-RSH-CAM's gap can be far too wide: by 1 to 3 eV in the monoxides from MnO to NiO (Liu et al., 2020, J. Phys.: Condens. Matter 32, 015502). In our tests it is 0.7 eV too wide in TiO₂, whose shell is empty, and in LiCoO₂, whose cobalt has no moment, it is 6.5 eV where HSE06 gives 4.2.", "As the Fermi level rises through the gap, the defect's charge goes from 0 to −1. (0/−1) lies 1.10 eV above the valence-band top and 0.72 eV below the conduction-band bottom. No positive state was found to be stable in the gap.", "Counting from the valence-band top, the study from r²SCAN's energies, in HSE06's gap of 2.0 eV, has (0/−1) at 0.81 eV. That puts (0/−1) 1.23 eV below HSE06's conduction-band bottom.", "At a charge of −1, it has 2 P at 2.32 to 2.36 Å and 2 Fe at 2.37 Å, where P had 2 P at 2.23 Å and 2 Fe at 2.32 Å. At a charge of 0, with one unpaired electron and 74% of the atoms' spin on one Fe, it has 2 P at 2.33 to 2.36 Å and 2 Fe at 2.36 to 2.43 Å, where P had 2 P at 2.23 Å and 2 Fe at 2.32 Å.", "At a charge of 0, DD-RSH-CAM leaves a force of 0.9 eV/Å, net of any in the perfect cell, on an atom, so that state might gain up to some tenths of an eV by relaxing.", "The remaining notes are on the crystal's structure and ground state.", "The crystal lies 6 meV per atom above another structure of this formula, a measured one (COD 1539808) in space group C2/c."]}, "run_times": {"this_property": ["Our DFT code, r²SCAN DFPT permittivity and Born charges with their ground state (30 atoms, 56 k-points, further k-points of its own for the field's response): 98 s on 16 vCPUs (AMD EPYC).", "Our DFT code, RPA@r²SCAN dielectric matrix at one q-point with its ground state (30 atoms, 2 k-points, 1,800 empty bands, 150 eV screening cutoff): 3.1 min on 16 vCPUs (Intel Xeon).", "Our DFT code, DD-RSH-CAM single point (30 atoms, 36 k-points): 2.7 min on 32 vCPUs (AMD EPYC).", "Our DFT code, DD-RSH-CAM's screened stand-in single point with band energies (30 atoms, 36 k-points, bands at 7 k-points): 7.2 min on 32 vCPUs (AMD EPYC).", "Our DFT code, r²SCAN single point (30 atoms, 20 k-points): 12 s on 4 vCPUs (Intel Xeon 6975P-C).", "Our DFT code, HSE06 single point with band energies (30 atoms, 36 k-points, bands at 7 k-points): 5.0 min on 32 vCPUs (AMD EPYC).", "Our DFT code, r²SCAN single point with band energies (30 atoms, 56 k-points, bands at 4 k-points): 18 s on 4 vCPUs (AMD EPYC).", "Our DFT code, r²SCAN DFPT Γ-point phonons, permittivity and Born charges with their ground state (30 atoms, 56 k-points, further k-points of its own for the field's response): 2.9 min on 16 vCPUs (AMD EPYC).", "pydefect, finite-size charge corrections, 12 runs: 2 to 3 s each on 4 vCPUs (AMD EPYC), summing to 34 s.", "Our DFT code, DD-RSH-CAM single point of the perfect supercell for the step to the valence-band top (120 atoms, 1 k-point): 63 s on 16 vCPUs (Intel Xeon).", "Our DFT code, DD-RSH-CAM single point with band edges for the step to the valence-band top (30 atoms, 48 k-points): 96 s on 16 vCPUs (Intel Xeon).", "Its runs, timed or not, include those on the perfect crystal, and the semilocal search for the defect's structures."]}}